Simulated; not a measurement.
{"step": "PF2* → PF* + F*", "face": "Mo(110)", "about": "Part of a network of reactions for the thermal atomic layer deposition of Mo on itself. The slab was cut from the crystal at rev-vdW-DF2's lattice (a = 3.149 Å), and is 6.7 Å thick, with its lowest 50% of atoms held. In rev-vdW-DF2's tests of this slab with Cl, CO and an adatom, a finer k-mesh than the energies' moved an energy of adsorption by up to 0.03 eV (1.5%), a wider cell (where the site was the same) by 0.02 eV (0.8%), and more held layers by 0.02 eV (0.9%), where the percentages are of those energies' mean size. ", "method": "Plane-wave PAW DFT in our DFT code. rev-vdW-DF2 made the structures and vibrations, from starts that learned potentials proposed, and r²SCAN+rVV10, optB88-vdW and RPBE are single points on those structures. optB88-vdW is close kin to rev-vdW-DF2, so their agreement shows little, and RPBE has no dispersion, so it binds large fragments too weakly. A star marks what is adsorbed. Each fragment is alone in its cell on a clean face, where a film that grows is crowded and rough. Energies are electronic, with no zero-point energy unless they say so. The slab is Mo64, with its lowest 32 atoms held, in a cell of 1.12 nm² by 22.5 Å, with a dipole correction. Its k-mesh is 2×2 shifted for structures and 3×3 for energies, which are extrapolated from a Gaussian smearing of 0.2 eV. Each energy had a search for lower electronic states. rev-vdW-DF2's also tested for a magnet, and the other methods have spin only where it found one. Wavenumbers are with the slab held still, so by the reduced mass the stretch of a bond to one of its atoms is too low, by up to about half where that atom is much the lighter. Reactants and products are each at their lowest found, and apart, from runs that aren't among those timed here. Atoms count as bonded within 1.22 times the sum of their covalent radii plus 0.1 Å, and hollows of different stacking aren't told apart.", "search": "The learned potential PET-MAD began 18 scans and 40 guesses with the bonds half made, and refined the lowest, which it also tried at 24 other places. Another learned potential climbed from 32 copies of the lowest tops. DFT tried 3 of the lowest paths, and a lower one may exist. Moves between sites and conformers are taken to be faster than the step. One calculator jumped between all these structures, which is the likely cause of any warning on its trajectory's energy.", "known_errors": ["Against 15 barriers of small molecules on Ru, Rh, Ir and NiAl, derived from measurements (three are those of functionals that match molecular beams, one of them RPBE), the mean absolute error was 0.41 eV (46% of the mean size) in rev-vdW-DF2, 0.50 (55%) in r²SCAN+rVV10, 0.35 (39%) in optB88-vdW and 0.16 (18%) in RPBE. On average rev-vdW-DF2 put the 7 from the gas 0.56 eV (77%) too low, the 5 splittings on the surface 0.29 eV (31%) too low and the 3 recombinations 0.28 eV (22%) too high. In rev-vdW-DF2, 29 differences between them of over 0.2 eV (0.87 on average) were 58% off, and 86% had the right sign. So rev-vdW-DF2 missed our pass mark (0.2 eV and 25%, with differences under 50% off and 85% right in sign). RPBE met it. Trends between faces are barely tested. No measured case had a halogen, a precursor or a large ligand, or was on Mo or a silicide.", "A random 162 steps were searched again on PET-MAD alone, about three times as hard and from another seed. In rev-vdW-DF2 its top was over 0.1 eV lower (about 14% of a typical barrier) in 24, and that much higher in 11. Only 10 of the lower ones were converged saddles that lead to the products, and those were at most 0.5 eV lower.", "As a test of the program alone, VASP made r²SCAN+rVV10 single points on the same structures for 1099 steps of smaller fragments without spin. Its barriers differed from our DFT code's by a mean 0.004 eV (0.6% of their mean size), and by at most 0.03."], "outcome": "The top is a saddle that was converged on DFT's forces, with a negative curvature along its mode. DFT relaxations from its two sides gave the structures before and after it. Those could stop at 0.05 eV/Å, so either may be a shelf and no true minimum.", "top_above_the_reactants_eV": {"rev-vdW-DF2": 0.02, "r²SCAN+rVV10": 0.05, "optB88-vdW": 0.02, "RPBE": 0.1, "range": "0.08 eV, of values near zero (0.03 eV without RPBE)"}, "reaction_energy_eV": {"rev-vdW-DF2": -1.27, "r²SCAN+rVV10": -1.41, "optB88-vdW": -1.3, "RPBE": -1.13, "range": "0.28 eV, 22% of their mean size (0.14 eV without RPBE)", "signs": "agree"}, "rates": {"about": "By transition-state theory, at kT/h over the highest in free energy of the top and the two sides, with no tunnelling, diffusion or count of equivalent paths. Where two fragments meet, a constant is per site, and is to be multiplied by both coverages. The adsorbate's atoms vibrate harmonically on a rigid slab, with imaginary modes and those under 50 cm⁻¹ raised to that, which understates the entropy of what is loosely bound.", "°C": [200, 300, 400], "forward": {"rev-vdW-DF2_zero_point_change_to_the_top_eV": -0.02, "rev-vdW-DF2_prefactor_over_the_top_at_300_°C_per_s": "2.2e+12", "log10_rate_constant_per_s": {"rev-vdW-DF2": [12.3, 12.4, 12.4], "r²SCAN+rVV10": [12.1, 12.1, 12.2], "optB88-vdW": [12.3, 12.3, 12.4], "RPBE": [11.5, 11.7, 11.8], "range": [0.8, 0.7, 0.6], "range_without_RPBE": [0.2, 0.3, 0.2]}}, "backward": {"rev-vdW-DF2_zero_point_change_to_the_top_eV": 0.0, "rev-vdW-DF2_prefactor_over_the_top_at_300_°C_per_s": "2.7e+12", "log10_rate_constant_per_s": {"rev-vdW-DF2": [-1.3, 1.1, 2.8], "r²SCAN+rVV10": [-3.1, -0.4, 1.5], "optB88-vdW": [-1.6, 0.9, 2.6], "RPBE": [-0.6, 1.7, 3.3], "range": [2.5, 2.1, 1.8], "range_without_RPBE": [1.8, 1.5, 1.3]}}}, "in_rev-vdW-DF2": {"apart": {"PF2*": "P to 4 Mo", "F*": "F to 3 Mo", "PF*": "P to 4 Mo"}, "along_the_path": {"before": {"eV_against_the_top_on_the_structures_mesh": -0.01, "parting_P2–F3_Å": 1.73, "bonded": "P to 4 Mo; F to 1 Mo"}, "top": {"eV_against_the_top_on_the_structures_mesh": 0.0, "parting_P2–F3_Å": 1.9, "bonded": "P to 4 Mo; F to 1 Mo"}, "after": {"eV_against_the_top_on_the_structures_mesh": -1.27, "parting_P2–F3_Å": 3.81, "bonded": "P to 4 Mo; F to 3 Mo"}}, "at_the_top": {"bonds_to_the_slab_Å": {"P2–Mo(s)": [2.36, 2.36, 2.72, 2.9], "F3–Mo(s)": [2.23]}, "own_bonds_Å": {"F1–P2": 1.6, "P2–F3": 1.9}, "bader_charge_e": -0.9, "bader_charges_e": {"F1": -0.79, "P2": 0.6, "F3": -0.72}, "work_function_eV": {"clean": 4.84, "with_it": 5.25}, "d_band_centre_of_the_bonded_atoms_when_clean_eV": -0.21, "largest_move_of_a_slab_atom_Å": 0.14, "wavenumbers_cm-1": "120i 109 115 135 221 289 291 400 781", "structure_Å": "F1 0.00 0.00 3.28; P2 -0.37 0.26 1.74; F3 -1.85 1.31 2.31; Mo(s) 1.56 -1.10 0.06; Mo(s) 0.68 1.50 0.02; Mo(s) -1.19 -1.14 0.02; Mo(s) -2.15 1.52 0.12"}}, "run_times": ["a search for a fragment's poses with the learned potential PET-MAD (67 atoms): 405 s on 16 vCPUs (AMD EPYC).", "a search for a step's saddles with the learned potential PET-MAD (67 atoms): 742 s on 16 vCPUs (AMD EPYC).", "rev-vdW-DF2 search for a saddle and its ends in our DFT code, with the learned potential PET-MAD choosing the steps, 2 runs (67 atoms): 503 to 2,071 s each on 16 vCPUs (AMD EPYC).", "rev-vdW-DF2 relaxation of a slab in our DFT code (64 atoms): 29 s on 16 vCPUs (AMD EPYC).", "rev-vdW-DF2 single point on a slab in our DFT code, with a search for lower electronic states, 3 runs (64 to 67 atoms): 19 to 531 s each on 16 vCPUs (AMD EPYC).", "r²SCAN+rVV10 single point on a slab in our DFT code, with a search for lower electronic states, 2 runs (64 to 67 atoms): 123 to 249 s each on 16 vCPUs (AMD EPYC).", "optB88-vdW single point on a slab in our DFT code, with a search for lower electronic states, 2 runs (64 to 67 atoms): 37 to 129 s each on 16 vCPUs (AMD EPYC, Intel Xeon).", "RPBE single point on a slab in our DFT code, with a search for lower electronic states, 2 runs (64 to 67 atoms): 32 to 53 s each on 16 vCPUs (AMD EPYC, Intel Xeon).", "searches for saddles and their ends with a learned potential, and not DFT (67 atoms): 20 s on one shared H100.", "rev-vdW-DF2 force constants of an adsorbate by finite differences in our DFT code (67 atoms): 334 s on 16 vCPUs (AMD EPYC)."]}